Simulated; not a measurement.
{"formula": "Zr6PtSb2", "space_group": "P-62m", "property": "orbital make-up of the electronic states", "method": {"name": "r²SCAN, with Löwdin's projections of the states", "program": "our DFT code", "known_error": "In our tests on 61 crystals, our DFT code and VASP agreed within 0.05 eV on a centre and 1 point on a share nine times in ten, but another choice of orbitals often changes a share by 10 to 60% of itself, and typically moves a centre by 0.1 eV, or by 0.3 for an early metal's d and 0.7 for a metal's p."}, "notes": ["Our DFT code projects the states on free atoms' orbitals, made orthogonal by Löwdin's method, and our own script averages over energy, so counts and shares are approximate.", "A shell's centre is the mean energy of the middle 80% of its filled states, over all its element's atoms, and its marks are the means around their 10% and 90% points. Its count includes its share of the bonds, so a formally empty shell has one too.", "Energies are from the Fermi level, and states are counted down to −12 eV, or −17 for Zr 4d, Sb 5s and Sb 5p. A shell may have gaps between its marks, so its centre is a mean and needn't be a level. Weight in a distant band can pull a mark far out, and the centre too.", "Densities of states are of both spins, and are converged to about 5%, except beside narrow peaks and in dips. Those at the Fermi level are averaged over about 0.1 eV, so beside a steep edge they take in its tail.", "The rest of the states lies in shells that aren't named, such as most elements' outer s, or in no orbital, as between the atoms. Most metals' empty p shells aren't projected on, so their neighbours' counts and shares take in part of that weight.", "These states are calculated without spin–orbit coupling, which would split Pt 5d and Sb 5p."], "values": {"filled_shells": {"Zr 4d": {"electrons_per_atom": 3.1, "centre_eV": -1.79, "lower_mark_eV": -4.8, "upper_mark_eV": -0.3}, "Pt 5d": {"electrons_per_atom": 8.7, "centre_eV": -4.35, "lower_mark_eV": -4.9, "upper_mark_eV": -3.3}, "Sb 5s": {"electrons_per_atom": 1.5, "centre_eV": -10.23, "lower_mark_eV": -10.8, "upper_mark_eV": -8.2}, "Sb 5p": {"electrons_per_atom": 3.6, "centre_eV": -3.63, "lower_mark_eV": -5.0, "upper_mark_eV": -1.6}}, "states_at_the_fermi_level_per_eV_per_atom": 0.65, "mean_states_per_eV_per_atom_in_ranges_from_the_fermi_level": {"−1.5 to 0 eV": 1.0, "−0.3 to 0 eV": 0.66, "0 to 0.3 eV": 0.58, "0 to 1.5 eV": 0.7}, "shares_at_the_fermi_level_percent": {"Zr 4d": 86, "Pt 5d": 3, "Sb 5p": 2, "the rest": 9}, "states_at_the_fermi_level_per_eV_per_atom_of_its_element": {"Zr 4d": 0.83, "Pt 5d": 0.17, "Sb 5s": 0.006, "Sb 5p": 0.061}}, "structure": {"cell": {"a": 7.847, "c": 3.715}, "sites": [["Zr", "3f", 0.4058, 0, 0], ["Zr", "3g", 0.7498, 0, 0.5], ["Pt", "1a", 0, 0, 0], ["Sb", "2d", "1/3", "2/3", 0.5]], "relaxed_in": "r²SCAN", "starting_structure": "a calculated one from the Materials Project"}, "ground_state": {"method": "r²SCAN", "program": "our DFT code", "energy_above_hull_meV_per_atom": 0, "magnetic_order": "none"}, "notes_on_the_results": {"notes": ["Within 1.5 eV of the Fermi level the density of states, per eV and atom and averaged over about 0.1 eV, is highest (1.30) at −0.60 eV. It stays above half of that from −1.73 to −0.12 eV. Within 1.5 eV of the Fermi level it is lowest (0.49) at +0.60 eV."]}, "run_times": {"this_property": ["Our DFT code, r²SCAN single point with density of states (9 atoms, 360 k-points, 1,800-point k-mesh for the density of states): 25 s on 16 vCPUs (AMD EPYC)."]}}